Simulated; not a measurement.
{"formula": "CdSe", "space_group": "P6_3mc", "property": "point defect", "of": {"defect": "interstitial Cd"}, "method": {"name": "HSE06 supercell at one k-point, with the atoms held where r²SCAN+rVV10 left them after a search in PBEsol, and corrected for its size", "program": "VASP 6.6.1, with our DFT code for the band gap and the permittivities, and pydefect 0.10.1 for the correction", "known_error": "This sort of defect wasn't checked systematically, but donors' levels deeper than 0.1 eV were 0.3 eV from measured ones on average, and anion vacancies' 0.5 eV."}, "notes": ["Charges from +2 to 0 were calculated, in a supercell of 56 atoms whose images lie 11.4 Å apart. There, at one mean-value k-point, away from Γ, VASP relaxed nine defect structures with PBEsol, and then, with r²SCAN+rVV10, the best at each charge that the defect held. A relaxation stops, often at its first step in the second functional, once it is predicted to gain under 4 meV more in the first or 8 meV in the second, and that gain is counted. One that runs out of steps may have up to 50 meV left. The size correction (after Kumagai and Oba) uses a static permittivity of 9.7 to 9.9 by axis.", "Only its likeliest places were calculated, so a lower one may have been missed. Only the nearest neighbours are listed, so longer bonds may be left out.", "A shallow level's depth isn't the hybrid's own, since the model takes its mass and permittivity from the study in r²SCAN.", "The remaining notes are on the crystal's structure and ground state.", "A crystal with this formula and space group has been made, but this one began from another, predicted structure, and needn't have the same arrangement of atoms."], "caution": "Some of these results are doubtful; see the notes after them.", "structure": {"cell": {"a": 4.316, "c": 14.081}, "sites": [["Cd", "2a", 0, 0, 0], ["Cd", "2b", "1/3", "2/3", 0.2501], ["Se", "2a", 0, 0, 0.1877], ["Se", "2b", "1/3", "2/3", 0.4379]], "relaxed_in": "r²SCAN+rVV10", "starting_structure": "a calculated one from the Open Quantum Materials Database"}, "values": {"host_band_gap_eV": 1.55, "stable_charges": [2, 1, 0], "further_charges_may_be_stable": true, "transition_levels": [{"charges": "+2/+1", "above_valence_band_eV": 1.49, "below_conduction_band_eV": 0.06, "kind": "shallow donor"}, {"charges": "+1/0", "above_valence_band_eV": 1.54, "below_conduction_band_eV": 0.02, "kind": "shallow donor"}]}, "ground_state": {"method": "r²SCAN+rVV10", "program": "our DFT code", "energy_above_hull_meV_per_atom": 0, "magnetic_order": "none"}, "notes_on_the_results": {"notes": ["VASP then ran HSE06 on four of the defect's structures and on the perfect cell, with the atoms held. Those are the states that were stable in r²SCAN or might become so, and the hybrid hasn't tested any other charge. The valence-band top is the perfect cell's highest level, moved by r²SCAN's step from its k-point to the true top, and the gap of 1.6 eV is HSE06's by our DFT code.", "As the Fermi level rises through the gap, the defect's charge goes from +2 to +1, then 0. (+2/+1) is shallow: no deeper state of its electron was found, and a hydrogen-like model with a calculated band mass of 0.11 free-electron masses binds it by roughly 0.064 eV. (+1/0) is shallow: no deeper state of its electron was found, and a hydrogen-like model with a calculated band mass of 0.11 free-electron masses binds it by roughly 0.016 eV. No negative state was found to be stable in the gap.", "Counting from the valence-band top, the study from r²SCAN+rVV10's energies, in the same gap, has (+2/+1) shallow, about 0.064 eV from the conduction-band bottom by a hydrogen-like model; (+1/0) shallow, about 0.016 eV from the conduction-band bottom by a hydrogen-like model.", "At a charge of +2, it has 4 Se at 2.66 Å and 5 Cd at 3.20 to 3.23 Å.", "No run was made at a negative charge, since the search stops where PBEsol shows no level of the defect's own for more electrons, so such a state isn't ruled out.", "These further numbers aren't settled. Another state at a charge of +1 isn't counted, since a carrier has a wide orbital, which in so small a cell gains too much by exchange with itself. If it is counted, then by HSE06's own states, at +2, +1 and 0, (+2/+1) lies 0.28 eV inside the conduction band. The energy of so spread an electron depends on the cell. At its one k-point, the perfect crystal's lowest empty level lies 1.07 eV above the conduction-band bottom, and the electron gains up to 0.08 eV by exchange with itself.", "The remaining notes are on the crystal's structure and ground state.", "At its size, the gap in r²SCAN+rVV10 is typically 20 to 40% too narrow, by our tests, and can be under half the real one."]}, "run_times": {"this_property": ["Our DFT code, r²SCAN single point, 2 runs (8 atoms): 8 s (54 k-points) and 14 s (243 k-points) on 4 vCPUs (AMD EPYC).", "Our DFT code, r²SCAN single point with band energies, 3 runs (8 atoms): from 9 s (54 k-points, bands at 3 k-points) to 13 s (54 k-points, bands at 46 k-points) on 4 vCPUs (AMD EPYC), summing to 34 s.", "Our DFT code, HSE06 single point (8 atoms, 98 k-points): 45 s on 16 vCPUs (AMD EPYC).", "Our DFT code, r²SCAN DFPT Γ-point phonons, permittivity and Born charges with their ground state (8 atoms, 147 k-points, 400-point k-mesh for the density and further k-points of its own for the field's response): 86 s on 16 vCPUs (AMD EPYC).", "pydefect, finite-size charge corrections, 11 runs: 2 to 3 s each on 4 vCPUs, summing to 23 s.", "Its runs, timed or not, include those on the perfect crystal, and the semilocal search for the defect's structures."]}}